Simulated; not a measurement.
{"formula": "Mg4In7Al", "space_group": "P-3m1", "property": "electric field gradients and quadrupole couplings", "method": {"name": "r²SCAN", "program": "dft", "known_error": "In our tests on 74 crystals, 83 quadrupole couplings of various elements lay typically 10% from the measured ones, and within 25% four times in five, though small ones can be far off."}, "notes": ["The gradients are for atoms at rest. Vzz is the tensor's principal value of largest size. A coupling is the size of eQVzz/h, for the isotope's tabulated quadrupole moment Q (Stone, IAEA, INDC(NDS)-0833, 2021). A site's number counts its element's sites in the structure's order.", "Spin–orbit coupling is left out, which can move the gradients at and beside In. In our tests it moved some heavy elements' by next to nothing, and Bi's in Bi₂Se₃ by over half."], "values": {"sites": {"Mg1": {"Vzz_1e21_V_per_m2": -0.39, "asymmetry": 0.0, "isotope": "25Mg", "quadrupole_coupling_size_MHz": 1.86, "highest_NQR_line_MHz": 0.558}, "Mg2": {"Vzz_1e21_V_per_m2": -0.48, "asymmetry": 0.0, "isotope": "25Mg", "quadrupole_coupling_size_MHz": 2.3, "highest_NQR_line_MHz": 0.691}, "In1": {"Vzz_1e21_V_per_m2": -14.8, "asymmetry": 0.0, "isotope": "115In", "quadrupole_coupling_size_MHz": 276, "highest_NQR_line_MHz": 45.9}, "In2": {"Vzz_1e21_V_per_m2": -9.79, "asymmetry": 0.0, "isotope": "115In", "quadrupole_coupling_size_MHz": 183, "highest_NQR_line_MHz": 30.4}, "In3": {"Vzz_1e21_V_per_m2": -13.5, "asymmetry": 0.0, "isotope": "115In", "quadrupole_coupling_size_MHz": 252, "highest_NQR_line_MHz": 42.1}, "In4": {"Vzz_1e21_V_per_m2": -9.17, "asymmetry": 0.0, "isotope": "115In", "quadrupole_coupling_size_MHz": 171, "highest_NQR_line_MHz": 28.5}, "Al": {"Vzz_1e21_V_per_m2": -1.59, "asymmetry": 0.0, "Vzz_axis": "along c", "isotope": "27Al", "quadrupole_coupling_size_MHz": 5.64, "highest_NQR_line_MHz": 1.69}}}, "structure": {"cell": {"a": 3.402, "c": 28.094}, "sites": [["Mg", "2d", "1/3", "2/3", 0.0833], ["Mg", "2d", "1/3", "2/3", 0.3395], ["In", "1a", 0, 0, 0], ["In", "2c", 0, 0, 0.2553], ["In", "2d", "1/3", "2/3", 0.5773], ["In", "2d", "1/3", "2/3", 0.8319], ["Al", "1b", 0, 0, 0.5]], "relaxed_in": "r²SCAN", "starting_structure": "a calculated one from the Alexandria database"}, "ground_state": {"method": "r²SCAN", "program": "dft", "energy_above_hull_meV_per_atom": 65, "magnetic_order": "none"}, "notes_on_the_results": {"notes": ["By Löwdin's projections, Al's p orbital along the axis of Vzz holds 0.67 electrons, and the two across it 0.59 each on average. These counts move charge from anions to cations, so they compare only between sites with like neighbours, and to about 0.03 electron. In our tests an imbalance of under 0.2 electron followed the gradient poorly.", "At Mg1, Mg2, In1, In2, In3 and In4, a coarser mesh of k-points may change the gradient by up to a quarter, or by 0.04 × 10²¹ V/m² where it is small."]}, "run_times": {"this_property": ["r²SCAN single point with electric field gradients, 2 runs (12 atoms): 10 s (441 k-points) and 14 s (900 k-points) on 16 vCPUs (AMD EPYC).", "r²SCAN single point (12 atoms, 441 k-points): 13 s on 16 vCPUs (AMD EPYC).", "Together these used 9.9 vCPU-minutes."]}}